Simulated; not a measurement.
{"formula": "Ti4SnC2Bi", "space_group": "P-6m2", "property": "optical response and colour of a metal", "method": {"name": "r²SCAN", "program": "our DFT code", "known_error": "In our tests on 21 metals, its reflectance near 633 nm missed the measured one by 4 percentage points in the median, but by 19 to 28 in copper, TiN and AuAl₂, and in an earlier test by 38 in VN."}, "notes": ["The spectrum is that of independent particles, without local fields or spin–orbit coupling. The free electrons' damping isn't calculated, but taken as 0.1 eV. The transitions between bands are smeared by 0.1 eV, and their lifetimes, which would smooth peaks and dips, are left out.", "A reflectance is a flat surface's at normal incidence, and the colour is that of its mirror reflection in daylight. They and ε are means over polarisations. The film is free-standing and has that mean ε, and the sunlight is AM1.5G. The sphere is far smaller than the wavelength, and a value for a range is a mean over photon energy. The dip is the lowest clear local minimum from 390 to 750 nm, and its place is only rough.", "The lowest plasmon is taken as the first energy at which ε₁ rises through zero with an ε₂ under 2, or under 5 if that zero is sharp. The strongest peak of energy loss can lie far higher. Over 8 eV ε₁ often grazes zero, so the plasmon can be many eV wide, and another zero could have counted. Its energy hasn't been tested against measurement."], "values": {"unscreened_plasma_energy_of_free_electrons_eV": 4.82, "least_unscreened_plasma_energy_over_polarisations_eV": 1.98, "polarisation_of_plasmon_and_onset": "across c", "lowest_plasmon_eV": 16.13, "interband_onset_eV": null, "reflectance_percent": {"450 nm": 43, "550 nm": 49, "633 nm": 50, "650 nm": 50}, "permittivity_at_633_nm": {"ε1": 0.95, "ε2": 17}, "dip_in_reflectance": {"wavelength_nm": 460, "reflectance_percent": 43}, "interband_ε2": {"0.5 eV": 63, "0.75 eV": 40, "1 eV": 26, "1.25 eV": 20, "1.5 eV": 22, "2 eV": 17, "3 eV": 14, "5 eV": 14}, "colour_CIELAB": {"L*": 75, "a*": 1, "b*": 5, "C*": 5}, "sunlight_absorbed_by_an_opaque_piece_percent": 43, "daylight_through_a_10_nm_film_percent": 28, "width_of_hyperbolic_range_eV": 0.0, "absorption_of_a_small_sphere_in_water_um2_per_um3": {"400 to 700 nm": 15, "700 to 1350 nm": 6.0}, "mean_interband_ε2_from_800_to_2500_nm": 32}, "structure": {"cell": {"a": 3.225, "c": 13.702}, "sites": [["Ti", "2g", 0, 0, 0.3258], ["Ti", "2h", "1/3", "2/3", 0.1689], ["Sn", "1a", 0, 0, 0], ["C", "2i", "2/3", "1/3", 0.2487], ["Bi", "1d", "1/3", "2/3", 0.5]], "relaxed_in": "r²SCAN", "starting_structure": "a calculated one from the Open Quantum Materials Database"}, "ground_state": {"method": "r²SCAN", "program": "our DFT code", "energy_above_hull_meV_per_atom": 45, "magnetic_order": "none"}, "repeats": [{"of": "a metal's optical spectrum", "report": ["Where the record gives no value, any figure that this repeat has for it isn't a value either.", "Optical spectrum by independent particles, in VASP with r²SCAN, on the structure that r²SCAN relaxed in our DFT code, without local fields or spin–orbit coupling. It takes from our DFT code what the highest bands add to ε₁. The free electrons' damping isn't calculated, but taken as 0.1 eV. VASP smears the transitions by 0.19 eV, against 0.1 in our DFT code, so more of the lowest ones' absorption can show at 0.5 eV.", "The free electrons' plasma energy is 4.91 eV (5.9 across c and 1.8 along c). The plasmon is given for light polarised across c, where the crystal conducts best. That polarisation's ε₁ first rises through zero at 2.47 eV, but with an ε₂ of 15 that is too damped to count as a plasmon. The lowest zero that is sharp, or has little loss, is the plasmon at 16.12 eV.", "The transitions between bands give a mean ε₂ of 61 at 0.5 eV, 28 at 1 eV, 17 at 2 eV, 14 at 3 eV and 13 at 5 eV. For light polarised across c, their ε₂ is already over 1 at 0.3 eV, the lowest energy that is looked at, so no onset is given. A clear window, in which it stays under 1 just above the plasmon, is looked for only where the plasmon lies under 5 eV.", "At 633 nm (1.96 eV) the mean ε is 0.37 + 17i, which carries no surface plasmon at this wavelength, so that the quality −ε₁/ε₂ counts as 0, and a flat surface reflects 51%, as a mean over polarisations. By axis, ε is −0.33 + 19i across c and 1.8 + 14i along c. By axis it reflects 54% across c and 45% along c, a contrast of 8 points by the unrounded values.", "It reflects 44% at 450 nm, 49% at 550 nm and 51% at 650 nm, with a dip to 44% at 452 nm. In daylight that is a lightness L* of 75, with a* = 1 (red is positive and green negative) and b* = 5 (yellow is positive and blue negative), for a chroma of 5.", "An opaque piece absorbs 43% of sunlight (AM1.5G), and a free film 10 nm thick, with its ε averaged over directions, would pass 28% of daylight.", "A sphere of it in water, far smaller than the wavelength, has a cross-section for absorption, in μm² for each μm³, of 15 from 400 to 700 nm and 5.9 from 700 to 1350 nm, as means over photon energy. It has no strong, clear peak between 0.5 and 5 eV, but rises to 42 by 5 eV. The sphere's plasmon needs ε₁ near −3.5 and a small ε₂.", "From 800 to 2500 nm the transitions between bands give a mean ε₂ of 33. Within that range their ε₂ is 61 at 0.5 eV, 42 at 0.75 eV, 28 at 1 eV, 22 at 1.25 eV and 22 at 1.5 eV.", "From 3.50 eV to 5.07 eV, ε₁ is negative for one polarisation and positive for another, and that is the widest of several such stretches. But to count as hyperbolic it has to be larger in size than ε₂ in both, and no such range is 0.05 eV wide. Within that stretch it comes nearest at 4.39 eV, where ε is −3.9 + 13i across c and 5.1 + 17i along c.", "These values are from the mean of the spectra on several k-meshes, whose plasma energies are 4.8, 4.9 and 5.0 eV."]}], "notes_on_the_results": {"notes": ["The free electrons' plasma energy is 4.82 eV (5.7 across c and 2.0 along c). The plasmon is given for light polarised across c, where the crystal conducts best. That polarisation's ε₁ first rises through zero at 1.83 eV, but with an ε₂ of 19 that is too damped to count as a plasmon. The lowest zero that is sharp, or has little loss, is the plasmon at 16.13 eV.", "Up to 8 eV, the mean ε₂ of the transitions between bands has a local peak of 18 at 3.5 eV. For light polarised across c, the ε₂ of the transitions between bands is already over 1 at 0.3 eV, the lowest energy that is looked at, so no onset is given. A clear window, in which it stays under 1 just above the plasmon, is looked for only where the plasmon lies under 5 eV.", "At 633 nm, depending on the polarisation, it reflects 53% across c and 44% along c, a contrast of 9 points.", "The absorption of a small sphere of it in water has no strong, clear peak between 0.5 and 5 eV, but rises to 40 μm² per μm³ by 5 eV. The sphere's plasmon needs ε₁ near −3.5 and a small ε₂.", "From 3.51 eV to 4.62 eV, ε₁ is negative for one polarisation and positive for another, and that is the widest of several such stretches. But to count as hyperbolic it has to be larger in size than ε₂ in both, and no such range is 0.05 eV wide. Within that stretch it comes nearest at 4.38 eV, where ε is −4.4 + 13i across c and 5.9 + 18i along c."]}, "run_times": {"this_property": ["Our DFT code, r²SCAN single point with independent-particle optics (8 atoms, 784 k-points, 103 bands, k·p interpolation between the k-points): 77 s on 4 vCPUs (AMD EPYC)."]}}